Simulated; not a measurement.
{"formula": "ScZrCu2", "space_group": "P4/mmm", "property": "orbital make-up of the electronic states", "method": {"name": "r²SCAN, with Löwdin's projections of the states", "program": "our DFT code", "known_error": "In our tests on 61 crystals, our DFT code and VASP agreed within 0.05 eV on a centre and 1 point on a share nine times in ten, but another choice of orbitals often changes a share by 10 to 60% of itself, and typically moves a centre by 0.1 eV, or by 0.3 for an early metal's d and 0.7 for a metal's p."}, "notes": ["Our DFT code projects the states on free atoms' orbitals, made orthogonal by Löwdin's method, and our own script averages over energy, so counts and shares are approximate.", "A shell's centre is the mean energy of the middle 80% of its filled states, over all its element's atoms, and its marks are the means around their 10% and 90% points. Its count includes its share of the bonds, so a formally empty shell has one too.", "Energies are from the Fermi level, and states are counted down to −12 eV, or −17 for Sc 3d and Zr 4d. A shell may have gaps between its marks, so its centre is a mean and needn't be a level. Weight in a distant band can pull a mark far out, and the centre too.", "Densities of states are of both spins, and are converged to about 5%, except beside narrow peaks and in dips. Those at the Fermi level are averaged over about 0.1 eV, so beside a steep edge they take in its tail.", "The rest of the states lies in shells that aren't named, such as most elements' outer s, or in no orbital, as between the atoms. Most metals' empty p shells aren't projected on, so their neighbours' counts and shares take in part of that weight.", "The d shell of Sc is wide enough to take in part of the neighbours' states, so its weight in the filled states and at the Fermi level can be too high.", "The remaining notes are on the crystal's structure and ground state.", "r²SCAN can give a metal moments that are too large, or that the real one lacks, and can choose the wrong order."], "values": {"filled_shells": {"Sc 3d": {"electrons_per_atom": 1.9, "centre_eV": -1.95, "lower_mark_eV": -4.2, "upper_mark_eV": -0.3}, "Zr 4d": {"electrons_per_atom": 3.3, "centre_eV": -1.98, "lower_mark_eV": -4.4, "upper_mark_eV": -0.3}, "Cu 3d": {"electrons_per_atom": 9.7, "centre_eV": -3.39, "lower_mark_eV": -3.9, "upper_mark_eV": -2.7}}, "states_at_the_fermi_level_per_eV_per_atom": 0.67, "mean_states_per_eV_per_atom_in_ranges_from_the_fermi_level": {"−1.5 to 0 eV": 0.69, "−0.3 to 0 eV": 0.7, "0 to 0.3 eV": 0.84, "0 to 1.5 eV": 0.82}, "shares_at_the_fermi_level_percent": {"Zr 4d": 39, "Sc 3d": 30, "Cu 3d": 8, "the rest": 23}, "states_at_the_fermi_level_per_eV_per_atom_of_its_element": {"Sc 3d": 0.8, "Zr 4d": 1.04, "Cu 3d": 0.11}}, "structure": {"cell": {"a": 3.237, "c": 6.54}, "sites": [["Sc", "1a", 0, 0, 0], ["Zr", "1b", 0, 0, 0.5], ["Cu", "2h", 0.5, 0.5, 0.2461]], "relaxed_in": "r²SCAN", "starting_structure": "a calculated one from the Alexandria database"}, "ground_state": {"method": "r²SCAN", "program": "our DFT code", "energy_above_hull_meV_per_atom": 36, "magnetic_order": "antiferromagnetic"}, "notes_on_the_results": {"notes": ["Within 1.5 eV of the Fermi level the density of states, per eV and atom and averaged over about 0.1 eV, is highest (1.34) at +0.55 eV. It stays above half of that from −0.88 to +0.72 eV. Within 1.5 eV of the Fermi level it is lowest (0.19) at +0.85 eV.", "The remaining notes are on the crystal's structure and ground state.", "The crystal's relaxation began in space group Pmmm with 4 atoms in the primitive cell, and ended within 0.03 Å of the higher symmetry of space group P4/mmm."]}, "run_times": {"this_property": ["Our DFT code, r²SCAN single point with density of states (8 atoms, 363 k-points, 2,000-point k-mesh for the density of states, spin-polarised): 20 s on 16 vCPUs (AMD EPYC)."]}}